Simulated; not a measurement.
{"formula": "La2Ni2Pd", "space_group": "P4/mbm", "property": "orbital make-up of the electronic states", "method": {"name": "r²SCAN, with Löwdin's projections of the states", "program": "our DFT code", "known_error": "In our tests on 61 crystals, our DFT code and VASP agreed within 0.05 eV on a centre and 1 point on a share nine times in ten, but another choice of orbitals often changes a share by 10 to 60% of itself, and typically moves a centre by 0.1 eV, or by 0.3 for an early metal's d and 0.7 for a metal's p."}, "notes": ["Our DFT code projects the states on free atoms' orbitals, made orthogonal by Löwdin's method, and our own script averages over energy, so counts and shares are approximate.", "A shell's centre is the mean energy of the middle 80% of its filled states, over all its element's atoms, and its marks are the means around their 10% and 90% points. Its count includes its share of the bonds, so a formally empty shell has one too.", "Energies are from the Fermi level, and states are counted down to −12 eV, or −17 for La 5d. A shell may have gaps between its marks, so its centre is a mean and needn't be a level. Weight in a distant band can pull a mark far out, and the centre too.", "Densities of states are of both spins, and are converged to about 5%, except beside narrow peaks and in dips. Those at the Fermi level are averaged over about 0.1 eV, so beside a steep edge they take in its tail.", "The rest of the states lies in shells that aren't named, such as most elements' outer s, or in no orbital, as between the atoms. Most metals' empty p shells aren't projected on, so their neighbours' counts and shares take in part of that weight.", "The d shell of La is wide enough to take in part of the neighbours' states, so its weight in the filled states and at the Fermi level can be too high.", "The f shell of La is empty in the free atom, so its count is mixed in from other states, and its weight in the filled states and at the Fermi level depends much on the projection."], "values": {"filled_shells": {"La 5d": {"electrons_per_atom": 2.3, "centre_eV": -2.35, "lower_mark_eV": -3.9, "upper_mark_eV": -0.4}, "La 4f": {"electrons_per_atom": 0.2, "centre_eV": -1.79, "lower_mark_eV": -3.1, "upper_mark_eV": -0.4}, "Ni 3d": {"electrons_per_atom": 8.9, "centre_eV": -1.81, "lower_mark_eV": -2.8, "upper_mark_eV": -0.9}, "Pd 4d": {"electrons_per_atom": 9.3, "centre_eV": -2.86, "lower_mark_eV": -3.5, "upper_mark_eV": -1.7}}, "states_at_the_fermi_level_per_eV_per_atom": 0.63, "mean_states_per_eV_per_atom_in_ranges_from_the_fermi_level": {"−1.5 to 0 eV": 1.12, "−0.3 to 0 eV": 0.63, "0 to 0.3 eV": 0.73, "0 to 1.5 eV": 0.78}, "shares_at_the_fermi_level_percent": {"La 5d": 43, "Ni 3d": 24, "Pd 4d": 6, "La 4f": 5, "the rest": 23}, "states_at_the_fermi_level_per_eV_per_atom_of_its_element": {"La 5d": 0.68, "La 4f": 0.08, "Ni 3d": 0.37, "Pd 4d": 0.18}}, "structure": {"cell": {"a": 7.293, "c": 3.863}, "sites": [["La", "4g", 0.1845, 0.6845, 0], ["Ni", "4h", 0.3841, 0.8841, 0.5], ["Pd", "2b", 0, 0, 0.5]], "relaxed_in": "r²SCAN", "starting_structure": "a calculated one from the Alexandria database"}, "ground_state": {"method": "r²SCAN", "program": "our DFT code", "energy_above_hull_meV_per_atom": 90, "magnetic_order": "none"}, "notes_on_the_results": {"notes": ["Within 1.5 eV of the Fermi level the density of states, per eV and atom and averaged over about 0.1 eV, is highest (2.62) at −1.40 eV. Within 1.5 eV of the Fermi level it is lowest (0.51) at −0.60 eV."]}, "run_times": {"this_property": ["Our DFT code, r²SCAN single point with density of states (10 atoms, 225 k-points, 1,377-point k-mesh for the density of states): 17 s on 16 vCPUs (AMD EPYC)."]}}